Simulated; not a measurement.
{"formula": "ScTaO4", "space_group": "Pnc2", "property": "point defect", "of": {"defect": "Mg on Sc's site"}, "method": {"name": "HSE06 supercell at one k-point, with the atoms held where r²SCAN left them after a search in PBEsol, and corrected for its size", "program": "VASP 6.6.1, with our DFT code for the band gap and the permittivities, and pydefect 0.10.1 for the correction"}, "notes": ["Charges from +3 to −1 were calculated, in a supercell of 96 atoms whose images lie 11.1 Å apart. There, at one mean-value k-point, away from Γ, VASP relaxed 15 defect structures with PBEsol, and then, with r²SCAN, the best at each charge that the defect held. A relaxation stops, often at its first step in the second functional, once it is predicted to gain under 4 meV more in the first or 8 meV in the second, and that gain is counted. One that runs out of steps may have up to 50 meV left. The size correction (after Kumagai and Oba) uses a static permittivity of 21 to 27 by axis.", "This Mg has no valence electron left to give once the defect's charge is −1, so at +1 the further holes are on the host's atoms. Only the nearest neighbours are listed, so longer bonds may be left out.", "In such a compound of Ta, HSE06's gap may be too wide as well as too narrow, and the levels' depths err with it.", "The remaining notes are on the crystal's structure and ground state.", "In a wide-gap oxide of Ti, V, Nb, Ta, Mo or W, the gap in r²SCAN is typically 0 to 15% below the measured edge of absorption, by our tests."], "caution": "Some of these results are doubtful; see the notes after them.", "values": {"host_band_gap_eV": 5.24, "stable_charges": [1, -1], "further_charges_may_be_stable": true, "transition_levels": [{"charges": "+1/-1", "above_valence_band_eV": 0.98, "below_conduction_band_eV": 4.26}]}, "structure": {"cell": {"a": 5.141, "b": 4.781, "c": 5.686}, "sites": [["Sc", "2a", 0, 0, 0], ["Ta", "2b", 0.5, 0, 0.354], ["O", "4c", 0.1862, 0.212, 0.2857], ["O", "4c", 0.342, 0.738, 0.5638]], "relaxed_in": "r²SCAN", "starting_structure": "a calculated one from the Alexandria database"}, "ground_state": {"method": "r²SCAN", "program": "our DFT code", "energy_above_hull_meV_per_atom": 17, "magnetic_order": "none"}, "notes_on_the_results": {"notes": ["VASP then ran HSE06 on four of the defect's structures and on the perfect cell, with the atoms held. Those are the states that were stable in r²SCAN or might become so, and the hybrid hasn't tested any other charge. The valence-band top is the perfect cell's highest level, moved by r²SCAN's step from its k-point to the true top, and the gap of 5.2 eV is HSE06's by our DFT code. These values leave out spin–orbit coupling, which narrows the ground state's gap by 0.02 eV.", "A charge of +2 isn't counted, since in r²SCAN the last carrier at +2 lies on the host, and is repelled by the defect.", "As the Fermi level rises through the gap, the defect's charge seems to go from +2 to +1, then −1. (+2/+1) isn't settled, and came out 0.59 eV above the valence-band top and 4.65 eV below the conduction-band bottom. (+1/−1) lies 0.98 eV above the valence-band top and 4.26 eV below the conduction-band bottom. It takes more than one electron at once, but there the charge 0 lies 0.05 eV higher, so near that a negative U isn't shown.", "Counting from the valence-band top, the study from r²SCAN's energies, in the same gap, has (+2/+1) at 0.68 eV; (+1/0) at 0.78 eV; (0/−1) at 0.97 eV. Not all of that study's levels are settled.", "At a charge of −1, it has 6 O at 2.09 to 2.14 Å, where Sc had 6 O at 2.07 to 2.14 Å. At a charge of +1, it has 6 O at 1.95 to 2.20 Å, where Sc had 6 O at 2.07 to 2.14 Å, and lies 0.3 Å off the site, and one O atom has moved 1.0 Å off its site, and two O have formed a bond of 1.51 Å. At a charge of +2, with one unpaired electron and 59% of the atoms' spin on one O, it has 6 O at 1.91 to 2.23 Å, where Sc had 6 O at 2.07 to 2.14 Å, and lies 0.4 Å off the site, and one O atom has moved 1.1 Å off its site, and two O have formed a bond of 1.38 Å.", "At a charge of +2, HSE06 leaves a force of 1.7 eV/Å, net of any in the perfect cell, on an atom, so that state might gain up to some tenths of an eV by relaxing.", "The remaining notes are on the crystal's structure and ground state.", "The crystal lies 17 meV per atom above another structure of this formula, one from the Materials Project in space group P2/c."], "on_the_method": {"known_error": "Only two deep acceptors' levels were checked, which were 0.06 and 0.13 eV deeper than measured."}}, "run_times": {"this_property": ["Our DFT code, r²SCAN single point (12 atoms, 72 k-points): 10 s on 4 vCPUs (AMD EPYC).", "Our DFT code, HSE06 single point with band energies (12 atoms, 36 k-points, bands at 1 k-point): 24 s on 16 vCPUs (AMD EPYC).", "Our DFT code, r²SCAN single point with band energies (12 atoms, 128 k-points, bands at 4 k-points): 13 s on 4 vCPUs (AMD EPYC).", "Our DFT code, r²SCAN DFPT Γ-point phonons, permittivity and Born charges with their ground state (12 atoms, 72 k-points, further k-points of its own for the field's response): 25 s on 16 vCPUs (AMD EPYC).", "pydefect, finite-size charge corrections, 18 runs: 2 to 4 s each on 4 vCPUs (AMD EPYC), summing to 54 s.", "Its runs, timed or not, include those on the perfect crystal, and the semilocal search for the defect's structures."]}}